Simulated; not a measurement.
{"material": "amorphous SiO₂/largely crystalline HfO₂ with an oxide layer of 75% Sr and 25% Sn", "family": "dipole layers between amorphous silica and largely crystalline hafnia", "design": {"dopant": "Sr", "codopant": "Sn", "share": 25}, "added_cations_1e14_per_cm2": {"Sn": 1.81, "Sr": 5.44}, "method": "Learned potentials made this structure. NEP89 quenched the two films, and PET-MAD relaxed them, and then, with every mass set to 25 u, melted the middle of the stack at 5000 K, held it at 3200 K for 4.5 ps, cooled it to 1400 K in 9 ps and then to 100 K, and relaxed it. r²SCAN at 500 eV (PAW, Γ point, dipole correction) then relaxed it for up to 12 steps, towards 0.12 eV/Å. Atoms tagged 0 stayed where the potentials put them, and those tagged 2 moved as one body. The undoped stacks' and crystalline oxides' values were calculated beforehand in the DFT code, with the same PAW files. A threshold shift is the vacuum step of a blank, which is the same stack with a layer of HfO₂, less this stack's.", "check_against_measurements": "This method missed its check: for six elements, differences between mean shifts were 0.32 V off, where 0.25 was allowed and predicting no change gives 0.44. That supports a large change's direction, and not its size. The other quantities are unchecked. No measured shift was compared for Sn. Measured with Sr alone, in other stacks: the most negative of five caps of unknown dose (Kirsch et al., Applied Physics Letters, 2008), whose shifts were 0.25 to 0.6 V in size (Sivasubramani et al., VLSI Symposium 2007).", "limits": "There is no silicon channel, gate metal or fixed charge, and the layer was put at the interface by hand. The potentials have no explicit long-range electrostatics. PET-MAD's energies favour large dipoles more than r²SCAN's do, so it probably exaggerates differences between layers. The slab's free faces can set its gap. The melt's height is fixed by an assumed volume for each oxide, which the added thickness mostly repeats.", "note": "This is one small glass. Its step scatters from glass to glass by 0.6 to 1.2 V, depending on the layer, so only the mean of many is a prediction. A state's shares are as the DFT code divides it among the atoms, and another division would give other shares.", "zero_of_the_shifts": "The blank only adds HfO₂ to HfO₂, which should shift nothing, yet its vacuum step lies 0.26 ± 0.05 V from that of the stack with no layer, for an unknown cause. So the zero of these shifts is unsure by about that much, and those from the blank were mostly more negative than the measured ones.", "threshold_shift_of_all_cells_V": {"mean": -0.89, "standard_error": 0.088, "cells": 121, "mean_from_the_stack_with_no_layer": -0.623}, "r2SCAN": {"vacuum_step_hafnia_less_silica_eV": -1.331, "slab_gap_eV": 3.624, "highest_filled_state_shares": {"O": 0.95, "Si": 0.03, "Hf": 0.0, "Sn": 0.0, "Sr": 0.01}, "lowest_empty_state_shares": {"O": 0.52, "Si": 0.01, "Hf": 0.35, "Sn": 0.09, "Sr": 0.03}, "threshold_shift_V": 0.597, "largest_force_left_eV_per_angstrom": 0.077, "dopants": {"Sn": {"effective_coordination_number": 5.75, "oxygen_bond_angstrom": 2.055, "share_of_its_oxygens_on_Si": 0.2, "share_of_its_oxygens_on_Hf": 0.8}, "Sr": {"effective_coordination_number": 5.07, "oxygen_bond_angstrom": 2.557, "share_of_its_oxygens_on_Si": 0.62, "share_of_its_oxygens_on_Hf": 0.46}}, "Si_O_Si_bridges": 42, "oxygens_on_one_Si": 12, "O_O_bonds": 0}, "structure_from_the_learned_potentials": {"cell_angstrom": [10.5, 10.5, 29.0], "elements": "O O Si O O O O O O O Si O O O Si Si O O Si Si O O Si Si O O Si O Si Si O Si Si Si Si Si O Si Si O Si O Si O O O O O Si O O O O O O Si O O O O O O O Si O O Si O O O O O O Hf Hf Hf O O O Hf O O O O O Hf O O O Hf Hf Hf O O O Hf O O O O O Hf O O O O O O O Hf O O O O Hf O Hf O O Hf Hf O O O Hf O O O O O Hf O Hf Hf Hf Hf O Hf O O O Hf O Hf Sn Sn Sr O O O Sr Sr O O O Sr O O Sr O Sr O", "tags": "101000101101001011110110100000111000111111111010111100001000001000010111221122212111221111121222212112122121221211111212211122222221111211122221111111111111111111", "positions_angstrom": [[8.377, 8.661, 9.928], [10.096, 2.97, 5.98], [4.325, 1.215, 11.734], [10.276, 7.886, 8.104], [8.275, 9.634, 7.46], [0.673, 5.413, 7.222], [8.192, 4.044, 10.325], [6.567, 9.819, 5.315], [1.077, 6.363, 9.67], [5.28, 4.728, 17.672], [7.968, 6.648, 6.329], [7.67, 3.231, 12.866], [10.433, 0.871, 7.525], [6.603, 4.826, 8.321], [7.396, 7.908, 10.975], [10.237, 1.318, 5.97], [8.77, 5.058, 17.661], [1.09, 0.824, 12.156], [0.019, 0.535, 11.036], [1.561, 5.066, 10.508], [8.426, 7.992, 5.474], [3.428, 2.352, 11.039], [8.89, 4.736, 16.058], [3.906, 7.888, 7.879], [3.691, 8.014, 12.195], [9.047, 0.356, 5.346], [1.273, 0.52, 8.356], [5.052, 3.951, 6.5], [8.095, 9.594, 5.847], [8.754, 8.41, 8.412], [5.817, 4.254, 10.957], [4.404, 8.74, 10.972], [3.089, 2.758, 9.522], [2.573, 0.771, 5.816], [4.541, 2.48, 6.951], [5.128, 10.182, 5.98], [3.985, 10.317, 11.067], [4.242, 2.535, 14.222], [9.085, 9.133, 13.041], [9.323, 10.198, 11.826], [6.904, 4.909, 9.926], [6.025, 8.712, 11.136], [6.266, 3.215, 12.169], [2.661, 4.312, 9.573], [1.98, 5.476, 11.963], [2.347, 10.496, 7.252], [9.0, 6.074, 15.221], [4.578, 6.407, 7.73], [9.585, 3.339, 9.962], [0.232, 4.143, 10.768], [7.091, 6.418, 10.466], [9.683, 1.796, 10.378], [7.896, 7.128, 7.898], [5.435, 1.147, 6.662], [3.135, 2.264, 6.154], [9.962, 4.317, 6.943], [7.581, 3.795, 15.743], [4.354, 2.448, 8.557], [2.32, 7.533, 7.641], [6.473, 6.124, 5.972], [8.878, 5.3, 6.219], [1.109, 0.936, 5.135], [4.064, 8.332, 9.43], [0.96, 6.769, 8.116], [9.624, 3.639, 8.389], [4.681, 8.892, 6.866], [5.628, 5.337, 7.123], [1.846, 1.925, 8.94], [3.78, 10.468, 5.056], [8.197, 7.876, 12.387], [5.872, 1.687, 11.675], [0.722, 10.252, 9.7], [5.79, 5.658, 21.933], [7.045, 2.156, 23.514], [8.551, 0.654, 18.475], [8.118, 4.95, 19.453], [8.513, 5.66, 22.12], [5.791, 2.157, 21.932], [5.753, 0.407, 23.889], [1.584, 0.023, 17.208], [5.751, 7.413, 23.889], [2.844, 3.238, 14.56], [0.641, 6.452, 17.88], [5.177, 2.112, 15.469], [0.498, 3.909, 23.881], [9.629, 7.408, 22.407], [2.022, 2.214, 17.872], [10.214, 9.958, 17.771], [6.908, 6.606, 19.493], [3.396, 3.837, 18.514], [6.685, 8.732, 19.885], [7.047, 9.155, 23.514], [1.3, 1.071, 15.558], [3.265, 2.159, 22.129], [5.794, 9.153, 21.931], [9.628, 3.908, 22.406], [0.499, 0.408, 23.882], [7.152, 3.204, 19.057], [8.515, 9.157, 22.12], [4.478, 3.632, 20.278], [6.891, 0.411, 19.69], [4.377, 7.411, 22.419], [7.374, 1.194, 16.924], [8.195, 7.406, 23.937], [2.94, 3.908, 23.941], [8.378, 9.809, 14.334], [5.752, 3.911, 23.889], [1.553, 0.189, 19.502], [8.192, 3.908, 23.933], [1.79, 9.157, 23.514], [9.672, 3.99, 20.295], [0.498, 7.408, 23.882], [4.358, 0.457, 20.367], [1.803, 6.326, 14.738], [1.478, 3.055, 16.005], [1.704, 3.997, 19.719], [0.642, 2.237, 19.685], [0.541, 5.652, 21.925], [1.585, 8.746, 16.228], [1.791, 5.656, 23.513], [7.047, 5.658, 23.514], [3.428, 9.91, 17.785], [1.768, 8.065, 19.728], [10.148, 3.741, 15.565], [9.628, 0.409, 22.408], [3.263, 9.161, 22.128], [2.939, 0.409, 23.944], [3.264, 5.66, 22.127], [0.538, 2.156, 21.927], [8.194, 0.407, 23.936], [4.379, 0.409, 22.42], [9.704, 0.528, 20.318], [2.201, 6.746, 16.549], [10.464, 9.132, 19.764], [3.272, 9.435, 19.668], [4.38, 3.911, 22.417], [2.468, 4.586, 16.844], [5.009, 6.666, 18.333], [9.904, 7.207, 20.303], [0.54, 9.154, 21.926], [8.511, 2.157, 22.12], [1.792, 2.158, 23.513], [2.937, 7.408, 23.942], [1.171, 6.058, 19.719], [5.656, 2.004, 19.9], [6.284, 3.026, 17.002], [5.403, 10.226, 16.467], [9.866, 2.136, 18.228], [4.8, 2.131, 18.068], [5.046, 3.605, 13.276], [9.597, 8.234, 16.005], [3.723, 5.85, 13.332], [4.572, 7.868, 20.146], [8.478, 9.057, 19.08], [3.197, 5.929, 18.932], [2.03, 9.644, 13.477], [3.968, 1.142, 13.357], [10.437, 8.405, 13.553], [10.393, 5.941, 13.2], [4.171, 7.161, 16.598], [8.631, 1.782, 14.396], [5.912, 8.609, 18.112]]}, "structure_after_r2SCAN": {"cell_angstrom": [10.5, 10.5, 29.0], "elements": "O O Si O O O O O O O Si O O O Si Si O O Si Si O O Si Si O O Si O Si Si O Si Si Si Si Si O Si Si O Si O Si O O O O O Si O O O O O O Si O O O O O O O Si O O Si O O O O O O Hf Hf Hf O O O Hf O O O O O Hf O O O Hf Hf Hf O O O Hf O O O O O Hf O O O O O O O Hf O O O O Hf O Hf O O Hf Hf O O O Hf O O O O O Hf O Hf Hf Hf Hf O Hf O O O Hf O Hf Sn Sn Sr O O O Sr Sr O O O Sr O O Sr O Sr O", "tags": "101000101101001011110110100000111000111111111010111100001000001000010111221122212111221111121222212112122121221211111212211122222221111211122221111111111111111111", "positions_angstrom": [[8.407, 8.635, 9.935], [10.096, 2.97, 5.98], [4.345, 1.244, 11.64], [10.276, 7.886, 8.104], [8.275, 9.634, 7.46], [0.673, 5.413, 7.222], [8.443, 4.513, 10.325], [6.567, 9.819, 5.315], [1.083, 6.362, 9.675], [5.767, 4.916, 17.342], [7.968, 6.648, 6.329], [7.906, 2.984, 12.567], [10.433, 0.871, 7.525], [6.603, 4.826, 8.321], [7.338, 7.999, 10.966], [10.237, 1.318, 5.97], [9.202, 5.202, 17.341], [0.877, 0.976, 12.245], [-0.086, 0.632, 11.029], [1.682, 5.066, 10.446], [8.426, 7.992, 5.474], [3.43, 2.414, 11.022], [9.213, 4.875, 15.74], [3.906, 7.888, 7.879], [3.781, 8.066, 12.167], [9.047, 0.356, 5.346], [1.273, 0.52, 8.356], [5.052, 3.951, 6.5], [8.095, 9.594, 5.847], [8.754, 8.41, 8.412], [6.009, 4.129, 10.819], [4.42, 8.819, 10.926], [3.089, 2.775, 9.489], [2.573, 0.771, 5.816], [4.541, 2.48, 6.951], [5.128, 10.182, 5.98], [3.865, 10.362, 11.01], [4.498, 2.56, 14.106], [9.034, 9.189, 13.026], [9.209, 10.284, 11.808], [6.979, 5.029, 9.895], [6.038, 8.928, 11.068], [6.459, 3.065, 11.987], [2.72, 4.34, 9.431], [2.232, 5.463, 11.859], [2.347, 10.496, 7.252], [9.209, 6.248, 14.95], [4.578, 6.407, 7.73], [9.633, 3.465, 9.98], [0.409, 4.086, 10.754], [6.844, 6.543, 10.47], [9.59, 1.903, 10.367], [7.896, 7.128, 7.898], [5.435, 1.147, 6.662], [3.135, 2.264, 6.154], [9.962, 4.317, 6.943], [7.957, 3.882, 15.422], [4.354, 2.448, 8.557], [2.32, 7.533, 7.641], [6.473, 6.124, 5.972], [8.878, 5.3, 6.219], [1.109, 0.936, 5.135], [4.066, 8.354, 9.414], [0.96, 6.769, 8.116], [9.624, 3.639, 8.389], [4.681, 8.892, 6.866], [5.628, 5.337, 7.123], [1.847, 1.929, 8.931], [3.78, 10.468, 5.056], [8.122, 7.947, 12.387], [5.907, 1.595, 11.474], [0.68, 10.326, 9.743], [6.336, 5.906, 21.655], [7.59, 2.404, 23.237], [9.048, 0.886, 18.189], [8.574, 5.099, 19.138], [9.059, 5.908, 21.842], [6.336, 2.405, 21.654], [6.298, 0.656, 23.611], [2.092, 0.235, 16.935], [6.297, 7.661, 23.611], [3.186, 3.409, 14.434], [1.082, 6.717, 17.634], [5.477, 2.107, 15.296], [1.044, 4.157, 23.603], [10.175, 7.657, 22.13], [2.493, 2.457, 17.658], [10.719, 10.212, 17.506], [7.427, 6.777, 19.162], [3.886, 4.075, 18.249], [7.201, 8.947, 19.554], [7.593, 9.403, 23.237], [1.634, 1.32, 15.357], [3.811, 2.408, 21.851], [6.339, 9.402, 21.653], [10.173, 4.157, 22.129], [1.044, 0.656, 23.604], [7.654, 3.342, 18.752], [9.06, 9.406, 21.843], [5.005, 3.886, 20.012], [7.398, 0.606, 19.428], [4.923, 7.66, 22.141], [7.81, 1.335, 16.669], [8.74, 7.655, 23.66], [3.485, 4.157, 23.663], [8.34, 9.871, 14.328], [6.297, 4.159, 23.612], [2.077, 0.408, 19.198], [8.738, 4.157, 23.655], [2.335, 9.406, 23.236], [10.158, 4.21, 20.005], [1.043, 7.657, 23.604], [4.864, 0.697, 20.094], [2.126, 6.567, 14.534], [1.798, 3.292, 15.859], [2.2, 4.261, 19.464], [1.123, 2.503, 19.394], [1.086, 5.901, 21.647], [2.01, 8.966, 15.955], [2.337, 5.904, 23.235], [7.592, 5.907, 23.236], [3.975, 10.113, 17.447], [2.3, 8.319, 19.425], [10.523, 3.988, 15.221], [10.174, 0.658, 22.131], [3.808, 9.409, 21.851], [3.484, 0.657, 23.666], [3.809, 5.908, 21.849], [1.083, 2.405, 21.649], [8.74, 0.655, 23.658], [4.924, 0.658, 22.142], [10.225, 0.795, 20.027], [2.66, 6.975, 16.31], [10.993, 9.386, 19.5], [3.806, 9.69, 19.33], [4.925, 4.159, 22.14], [2.88, 4.822, 16.608], [5.53, 6.868, 17.992], [10.452, 7.47, 20.048], [1.085, 9.402, 21.649], [9.056, 2.406, 21.842], [2.337, 2.406, 23.235], [3.483, 7.657, 23.664], [1.69, 6.317, 19.463], [6.155, 2.219, 19.626], [6.685, 3.104, 16.687], [6.069, 10.133, 15.842], [10.365, 2.393, 17.904], [5.219, 2.382, 17.856], [5.338, 3.553, 13.128], [9.948, 8.245, 16.061], [4.031, 5.853, 13.19], [5.134, 8.137, 19.805], [9.013, 9.261, 18.779], [3.708, 6.189, 18.635], [2.128, 9.708, 13.384], [4.09, 1.174, 13.281], [10.458, 8.562, 13.475], [10.713, 6.147, 13.062], [4.644, 7.366, 16.271], [9.291, 1.8, 13.998], [6.507, 8.768, 17.74]]}, "run_times": ["melt and quench of 2 cells with the learned potential PET-MAD, 64 runs (162 atoms): 2,131 to 4,715 s each on 4 vCPUs (AMD EPYC, Intel Xeon).", "r²SCAN relaxation, 127 runs (162 atoms): 116 to 2,075 s each on 16 vCPUs (AMD EPYC, Intel Xeon).", "HSE06 single point, 3 runs (162 atoms): 518 to 958 s each on 16 vCPUs (AMD EPYC)."]}